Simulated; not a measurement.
{"formula": "V2Pd6Au", "space_group": "C2/m", "property": "magnetic moments under pressure", "method": {"name": "r²SCAN, from cells of slightly less and more volume with the shape and atoms relaxed, at 0 K", "program": "dft", "known_error": "In our tests of r²SCAN on three strongly magnetic metals, the net moment's fall with pressure was within 12% of the measured one in two of them, but three times too small in YFe₂, and in 29 crystals whose d ln m/d ln V was 1 or more, another meta-GGA found no magnetic order in half, and typically differed by a factor of two in the rest."}, "notes": ["The values leave out spin–orbit coupling.", "The remaining notes are on the crystal's structure and ground state.", "r²SCAN can give a metal moments that are too large, or that the real one lacks, and can choose the wrong order."], "structure": {"cell": {"a": 8.778, "b": 3.893, "c": 8.287, "beta": 108.51}, "sites": [["V", "4i", 0.3254, 0, 0.7658], ["Pd", "4i", 0.0015, 0, 0.3316], ["Pd", "4i", 0.3312, 0, 0.4431], ["Pd", "4i", 0.3328, 0, 0.1114], ["Au", "2a", 0, 0, 0]], "relaxed_in": "r²SCAN", "starting_structure": "a calculated one from the Alexandria database"}, "values": {"log_moment_slope_with_log_volume": 1.7, "hydrostatic_bulk_modulus_GPa": 172}, "ground_state": {"method": "r²SCAN", "program": "dft", "energy_above_hull_meV_per_atom": 10, "magnetic_order": "antiferromagnetic"}, "notes_on_the_results": {"notes": ["With 2% less and more volume (steps of 0.02 in ln V), and the shape and atoms relaxed, in the same magnetic order, the pressure changes by +3.63 and −3.25 GPa, which is a bulk modulus of 172 GPa. Each 1% of volume changes a by 0.32%, b by 0.36% and c by 0.32%, and the angles too.", "The integral of the spin density's size, which is 0.51 μB per atom, changes by −3.52% when squeezed and by +3.29% when stretched, so d ln m/d ln V is 1.70."]}, "run_times": {"this_property": ["r²SCAN relaxation in a fixed cell, 11 runs (18 atoms, 360 k-points, spin-polarised): from 69 s (2 steps) to 4.1 min (3 steps) on 16 vCPUs, summing to 23 min."]}}